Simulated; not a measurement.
{"reaction": "W(CO)5(N2) → W(CO)4(N2) + CO", "what": "Loss of CO from pentacarbonyl(dinitrogen)tungsten as a neutral molecule, in the gas", "ligands": {"CO": "carbonyl", "N2": "dinitrogen"}, "about": "Each species is calculated as one uncharged molecule in vacuum, in its lowest form found, whatever its form in a real solid, liquid or vapour. Molecules are chosen to fill series, and some have never been made.", "series": ["Loss of CO from M(CO)5(N2) as a neutral molecule, in the gas", "Loss of CO from W(CO)5Z (Z neutral) as a neutral molecule, in the gas"], "method": {"program": "The DFT code, in Gaussian basis sets, with all electrons and scalar relativity (X2C).", "structures": "Shapes, conformers and spins were searched with the learned potential OrbMol-v2. The lowest few of each spin were then relaxed in PBE0-D3(BJ), which also gave the harmonic vibrations. That used x2c-TZVPPall on C and H, and the energies' basis on other atoms.", "energies": "Single points on those structures, each with a search for lower electronic states, in x2c-TZVPPall (quadruple zeta from K on) with added diffuse functions, and with no counterpoise correction. Open shells are unrestricted, and so is a singlet where that lowers it. Each species has the spin that is lowest in ωB97M-V, which is the main method. ωB97M(2) is a double hybrid. Its second-order term can fail badly for a partly filled d shell, above all in the first row.", "CCSD(T)": "On restricted Hartree–Fock orbitals, in x2c-TZVPPall, plus MP2's change on going to x2c-QZVPPall with added diffuse functions. Hf to Hg instead have cc-pwCVTZ-PP and cc-pwCVQZ-PP, with core potentials. The valence is correlated, with any shells just under it, and the rest is frozen. It isn't extrapolated to a complete basis.", "thermal_terms": "An ideal gas at 1 bar, of rigid rotors with PBE0-D3(BJ)'s unscaled harmonic vibrations. The entropy of modes under about 100 cm⁻¹ is damped by Grimme's formula. Only one conformer counts, so entropies and free energies of floppy molecules are rough. All the methods share these terms, and the spin–orbit shift.", "charges_and_bond_orders": "Intrinsic charges and spin populations come from the DFT code's own form of intrinsic atomic orbitals, and bond orders are Wiberg–Mayer indices in similar orbitals.", "spin_orbit_coupling": "Its shift is that of self-consistent two-component PBE0, in a triple-zeta basis with spin–orbit core potentials on heavy atoms. A light degenerate radical has its first-order lowering instead, and a free F, Cl or Br atom has its hydride's shift plus that lowering (an atom's from the DFT code's built-in PBE atom)."}, "check_against_measurements": "On 25 measured binding enthalpies of neutral ligands (mostly CO on transition metals, and amines and ethers on group 13), ωB97M-V is off by a mean of 13 kJ/mol (12%), and misses the marks that were set beforehand. Its changes between like molecules are 52% off, and 23 of the 27 clear ones have the right sign. The other methods' mean errors are PBE0-D3(BJ) 14% (a miss), r²SCAN-D4 17% (a miss), ωB97M(2) 27% (a miss), CCSD(T) 9.9% on 18. CCSD(T)'s leaves out 2 cases with a free Cu atom or opposed spins, withheld by a rule made after this check showed that such values can be far off.", "check_of_the_search": "Of 139 random reactions that were searched again, with 2.5 times the effort and other random starts, 0 of 263 species and 2 of 32 saddles came out over 4 kJ/mol lower. The largest fall in a barrier was 41 kJ/mol (13%). The reaction enthalpies moved by a mean of 0.1 kJ/mol (0.04%). That leaves out 1 whose repeat hadn't ended.", "products_less_reactants": {"enthalpy_at_298_K_kJ_per_mol": {"ωB97M-V": 179.1, "PBE0-D3(BJ)": 194.2, "r²SCAN-D4": 195.2, "ωB97M(2)": 190.3, "CCSD(T)": 178.4}, "agreement": "The 5 values agree on its sign. They span 17 kJ/mol, or 9% of ωB97M-V's.", "its_parts_kJ_per_mol": {"ωB97M-V electronic energy": 186.2, "spin–orbit shift": -0.8, "PBE0-D3(BJ) zero-point energy": -8.4, "heating to 298 K": 2.2}, "PBE0-D3(BJ)_entropy_at_298_K_J_per_mol_K": 165, "ωB97M-V_Gibbs_energy_at_1_bar_kJ_per_mol": {"298 K": 130, "500 K": 95, "700 K": 61}, "D3(BJ)_dispersion's_part_of_PBE0's_value_kJ_per_mol": 10.0}, "the_broken_bond_in_PBE0-D3(BJ)": {"ligand": "CO", "distances_Å": {"W–C": 2.045}, "bond_order": 0.83, "relaxed_force_constant_N_per_m": 239, "ligand's_intrinsic_charge_e": -0.04, "ligand's_Bader_charge_e": -0.27, "electronic_energy_to_part_the_unrelaxed_fragments_kJ_per_mol": 220, "their_relaxation_afterwards_kJ_per_mol": {"the rest": -17, "the ligand": -1}}, "ceilings_on_the_rate": {"method": "A rough ceiling, as no path was searched: the equilibrium constant, times the rate at which the two products would rejoin if every collision of hard spheres 5 Å across did so, and at most kT/h. A barrier to rejoining, a change of spin or the need to line up makes the real rate lower, perhaps by powers of ten. It's the forward rate alone, in the high-pressure limit, so a small molecule at a reactor's pressure can be far slower, and a surface far faster. The rates aren't checked against measurements, and an error of 10 kJ/mol changes one 8-fold at 300 °C. The methods share their entropies, whose error can be tenfold too, and isn't in the spread.", "200 °C": {"log10_of_the_rate_per_s": {"ωB97M-V": -1.1, "PBE0-D3(BJ)": -2.8, "r²SCAN-D4": -2.9, "ωB97M(2)": -2.4, "CCSD(T)": -1.1}, "spread_across_methods_in_powers_of_ten": 1.8, "in_ωB97M-V": {"set_by": "the products' parting", "ΔH_kJ_per_mol": 178, "log10_of_the_prefactor_of_exp(−ΔH/RT)_per_s": 18.5}}, "300 °C": {"log10_of_the_rate_per_s": {"ωB97M-V": 2.3, "PBE0-D3(BJ)": 0.9, "r²SCAN-D4": 0.8, "ωB97M(2)": 1.3, "CCSD(T)": 2.4}, "spread_across_methods_in_powers_of_ten": 1.5, "in_ωB97M-V": {"set_by": "the products' parting", "ΔH_kJ_per_mol": 177, "log10_of_the_prefactor_of_exp(−ΔH/RT)_per_s": 18.4}}, "400 °C": {"log10_of_the_rate_per_s": {"ωB97M-V": 4.7, "PBE0-D3(BJ)": 3.5, "r²SCAN-D4": 3.5, "ωB97M(2)": 3.8, "CCSD(T)": 4.8}, "spread_across_methods_in_powers_of_ten": 1.3, "in_ωB97M-V": {"set_by": "the products' parting", "ΔH_kJ_per_mol": 176, "log10_of_the_prefactor_of_exp(−ΔH/RT)_per_s": 18.4}}}, "species": [{"species": "W(CO)5(N2)", "name": "pentacarbonyl(dinitrogen)tungsten", "formula": "C5N2O5W", "spin": "singlet", "spins_tried": ["singlet", "triplet", "quintet"], "starts_relaxed": {"by the learned potential": 28, "by DFT, until clearly higher": 3}, "in_PBE0-D3(BJ)": {"bonds_to_the_centre": [{"ligand": "CO", "count": 1, "distances_Å": {"W–C": 1.999}, "bond_order": 0.97, "relaxed_force_constant_N_per_m": 293, "ligand's_intrinsic_charge_e": -0.05}, {"ligand": "CO", "count": 4, "distances_Å": {"W–C": 2.045}, "bond_order": 0.83, "relaxed_force_constant_N_per_m": 239, "ligand's_intrinsic_charge_e": -0.04}, {"ligand": "N2", "count": 1, "distances_Å": {"W–N": 2.115}, "bond_order": 0.49, "relaxed_force_constant_N_per_m": 155, "ligand's_intrinsic_charge_e": 0.01}], "angles_degrees": {"C–W–C": [89, 90, 178], "C–W–N": [91, 180]}, "centre's_charge_e": {"intrinsic": 0.21, "Bader": 1.56}, "dipole_moment_D": 1.47, "highest_filled_level_eV": -7.0, "orbital_gap_eV": 4.84, "zero_point_energy_kJ_per_mol": 131.7, "entropy_at_298_K_J_per_mol_K": 489, "strongest_harmonic_infrared_bands_[cm⁻¹,km/mol]": [[395, 133], [606, 116], [2081, 5659], [2189, 253], [2351, 290]], "atoms_Å": "W 0.000 0.000 0.000; C 0.127 1.231 -1.570; O 0.199 1.935 -2.467; C -1.613 -0.898 -0.878; O -2.508 -1.376 -1.394; C -1.244 1.344 0.910; O -1.934 2.112 1.389; C 1.249 -1.301 -0.964; O 1.945 -2.004 -1.527; C 1.618 0.941 0.824; O 2.520 1.485 1.256; N -0.134 -1.303 1.660; N -0.204 -1.980 2.524"}}, {"species": "W(CO)4(N2)", "name": "tetracarbonyl(dinitrogen)tungsten", "formula": "C4N2O4W", "spin": "singlet", "spins_tried": ["singlet", "triplet", "quintet"], "starts_relaxed": {"by the learned potential": 42, "by DFT, until clearly higher": 8}, "in_PBE0-D3(BJ)": {"bonds_to_the_centre": [{"ligand": "CO", "count": 2, "distances_Å": {"W–C": 2.036}, "bond_order": 0.87, "relaxed_force_constant_N_per_m": 238, "ligand's_intrinsic_charge_e": -0.06}, {"ligand": "CO", "count": 1, "distances_Å": {"W–C": 1.989}, "bond_order": 1.01, "relaxed_force_constant_N_per_m": 295, "ligand's_intrinsic_charge_e": -0.07}, {"ligand": "CO", "count": 1, "distances_Å": {"W–C": 1.921}, "bond_order": 1.32, "relaxed_force_constant_N_per_m": 392, "ligand's_intrinsic_charge_e": -0.05}, {"ligand": "N2", "count": 1, "distances_Å": {"W–N": 2.1}, "bond_order": 0.51, "relaxed_force_constant_N_per_m": 156, "ligand's_intrinsic_charge_e": 0.0}], "angles_degrees": {"C–W–C": [88, 89, 175], "C–W–N": [92, 95, 176]}, "centre's_charge_e": {"intrinsic": 0.25, "Bader": 1.48}, "dipole_moment_D": 3.43, "highest_filled_level_eV": -6.75, "orbital_gap_eV": 3.39, "zero_point_energy_kJ_per_mol": 109.8, "entropy_at_298_K_J_per_mol_K": 456, "strongest_harmonic_infrared_bands_[cm⁻¹,km/mol]": [[396, 63], [2030, 1171], [2065, 3425], [2156, 399], [2327, 338]], "atoms_Å": "W 0.000 0.000 0.000; C -1.050 -0.815 -1.543; O -1.616 -1.346 -2.378; C -1.107 -1.087 1.244; O -1.734 -1.724 1.959; C 1.056 0.655 1.613; O 1.664 0.943 2.534; C 1.229 -1.471 -0.135; O 1.965 -2.351 -0.216; N 1.065 1.262 -1.297; N 1.611 1.936 -1.976"}}, {"species": "CO", "name": "carbon monoxide", "formula": "CO", "smiles": "[C-]#[O+]", "spin": "singlet"}], "run_times": ["search over shapes, conformers and spins, with the learned potential OrbMol-v2, 3 runs (2 to 13 atoms): 11 to 111 s each on 4 vCPUs (AMD EPYC, Intel Xeon).", "PBE0-D3(BJ) relaxations and vibrations, in the DFT code, 2 runs (11 to 13 atoms): 1,186 to 4,172 s each on 8 vCPUs (AMD EPYC).", "single points in four functionals, with PBE0's charges and bond orders, in the DFT code, 2 runs (11 to 13 atoms): 166 to 485 s each on 8 vCPUs (AMD EPYC).", "PBE0-D3(BJ) relaxations and vibrations, in the DFT code (2 atoms): 6 s on 4 vCPUs (AMD EPYC).", "single points in four functionals, with PBE0's charges and bond orders, in the DFT code (2 atoms): 9 s on 4 vCPUs (AMD EPYC).", "PBE0 single points without and with spin–orbit coupling, in the DFT code, 2 runs (11 to 13 atoms): 11 to 14 s each on 8 vCPUs (AMD EPYC).", "CCSD(T) in a triple-zeta basis, and MP2 in a quadruple-zeta one, in the DFT code (13 atoms): 780 s on 32 vCPUs (AMD EPYC).", "CCSD(T) in a triple-zeta basis, and MP2 in a quadruple-zeta one, in the DFT code (11 atoms): 696 s on 16 vCPUs (AMD EPYC).", "PBE0 single points without and with spin–orbit coupling, in the DFT code (2 atoms): 3 s on 4 vCPUs (AMD EPYC).", "CCSD(T) in a triple-zeta basis, and MP2 in a quadruple-zeta one, in the DFT code (2 atoms): 3 s on 4 vCPUs (AMD EPYC).", "PBE0-D3(BJ) single points of the two unrelaxed fragments, in the DFT code (11 atoms): 38 s on 8 vCPUs (AMD EPYC)."]}